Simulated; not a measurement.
{"formula": "CeCmV2O8", "space_group": "I-4m2", "property": "orbital make-up of the electronic states", "method": {"name": "r²SCAN+U (U = 1 eV on Ce and 1 eV on V), with Löwdin's projections of the states", "program": "dft", "known_error": "We haven't tested it with a U on an f shell, and without a U another choice of orbitals often changes a share by 10 to 60% of itself, and typically moves a centre by 0.1 eV, or by 0.3 for an early metal's d and 0.7 for a metal's p."}, "notes": ["The DFT code projects the states on free atoms' orbitals, made orthogonal by Löwdin's method, and our own script averages over energy, so counts and shares are approximate.", "A shell's centre is the mean energy of the middle 80% of its filled states, over all its element's atoms, and its marks are the means around their 10% and 90% points. Its count includes its share of the bonds, so a formally empty shell has one too.", "What a shell has below the lowest energy that is counted, as in the 2s bands of N, O and F, is left out, so its count can be short.", "Energies are from the valence-band top, and states are counted down to −12 eV. A shell may have gaps between its marks, so its centre is a mean and needn't be a level. Weight in a distant band can pull a mark far out, and the centre too.", "The U lowers the filled states of the shell that it acts on and raises the empty ones, so these figures depend on its size.", "In reality the 5f states of Cm are much changed by spin–orbit coupling and by correlation, which are left out, so their figures are only a rough guide.", "The shares of the highest filled and the lowest empty state are means over any states that are degenerate with them. Those within 0.3 eV can differ, since a flatter band nearby can outweigh that state.", "The rest of the states lies in shells that aren't named, such as most elements' outer s, or in no orbital, as between the atoms. Most metals' empty p shells aren't projected on, so their neighbours' counts and shares take in part of that weight.", "The d shells of Ce and Cm are wide enough to take in part of the neighbours' states, so their weight in the filled states can be too high.", "These states are calculated without spin–orbit coupling, which would split Ce 4f.", "The remaining notes are on the crystal's structure and ground state.", "Nearly all the compounds of Cm from which the hull is built are copies of like elements' compounds, so a missing competing phase is likelier than usual.", "In our tests on UO₂, CeO₂ and CeF₃, the gap in r²SCAN+U was about 1 to 3 eV too narrow (against the measured gaps in Chen and Kaltsoyannis, J. Phys. Chem. C 126, 11426, 2022; Lukens et al., Chemical Science, 2023; and Itoh et al., Journal of Luminescence, 2009).", "r²SCAN+U can choose the wrong magnetic order, or give one to a crystal that really has none."], "caution": "The crystal's structure or ground state is in some doubt; see the notes after the results.", "structure": {"cell": {"a": 7.346, "c": 6.464}, "sites": [["Ce", "2a", 0, 0, 0], ["Cm", "2c", 0, 0.5, 0.25], ["V", "2b", 0, 0, 0.5], ["V", "2d", 0, 0.5, 0.75], ["O", "8i", 0.1809, 0, 0.6673], ["O", "8i", 0.3214, 0, 0.0801]], "relaxed_in": "r²SCAN+U (U = 1 eV on Ce and 1 eV on V)", "starting_structure": "a guess, made by putting other elements into another crystal's structure, with its cell estimated from like compounds, by learned potentials and a fit to DFT's volumes"}, "values": {"filled_shells": {"Ce 5d": {"electrons_per_atom": 1.1, "centre_eV": -5.47, "lower_mark_eV": -6.6, "upper_mark_eV": -4.0}, "Ce 4f": {"electrons_per_atom": 1.2, "centre_eV": -0.39, "lower_mark_eV": -4.3, "upper_mark_eV": 0.0}, "Cm 6d": {"electrons_per_atom": 1.1, "centre_eV": -5.46, "lower_mark_eV": -6.5, "upper_mark_eV": -3.9}, "Cm 5f": {"electrons_per_atom": 7.1, "centre_eV": -2.84, "lower_mark_eV": -4.3, "upper_mark_eV": -2.5}, "V 3d": {"electrons_per_atom": 2.9, "centre_eV": -5.86, "lower_mark_eV": -6.6, "upper_mark_eV": -4.8}, "O 2p": {"electrons_per_atom": 4.8, "centre_eV": -4.86, "lower_mark_eV": -6.4, "upper_mark_eV": -3.4}}, "shares_within_0.3_eV_of_the_valence_band_top_percent": {"Ce 4f": 96, "V 3d": 3, "O 2p": 1}, "shares_within_0.3_eV_of_the_conduction_band_bottom_percent": {"V 3d": 67, "O 2p": 11, "Ce 5d": 10, "Cm 6d": 10, "Ce 4f": 2, "the rest": 1}, "shares_of_the_highest_filled_state_percent": {"Ce 4f": 98, "O 2p": 2}, "shares_of_the_lowest_empty_state_percent": {"V 3d": 69, "Cm 6d": 12, "Ce 5d": 11, "O 2p": 7}, "other_spins_edge_below_the_valence_band_top_eV": 3.07, "other_spins_edge_above_the_conduction_band_bottom_eV": 0.19, "top_and_bottom_have_opposite_spins": false}, "ground_state": {"method": "r²SCAN+U", "program": "dft", "energy_above_hull_meV_per_atom": 2, "magnetic_order": "ferromagnetic", "kind_of_order_is_decided_in_this_method": false}, "notes_on_the_results": {"notes": ["The remaining notes are on the crystal's structure and ground state.", "The magnetic order is undecided, since the lowest states are too close to rank with confidence.", "The gap depends on the order: in r²SCAN+U and on the same k-points, another state, with opposed spins and no net moment, has a gap that is 0.09 eV wider.", "The electrons with a U may settle in several states, and this is the lowest that a search found in this cell."]}, "run_times": {"this_property": ["r²SCAN+U single point with density of states (12 atoms, 6×6×6 k-mesh, 12×12×12 k-mesh for the density of states, spin-polarised): 2.1 min on 16 vCPUs (Intel Xeon)."]}}